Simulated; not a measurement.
{"formula": "Zn2SnSiP4", "space_group": "I-4", "property": "point defect", "of": {"defect": "Zn vacancy", "site": ["Zn", "2c", 0, 0.5, 0.25]}, "method": {"name": "DD-RSH-CAM supercell at one k-point, with the atoms held where r²SCAN left them after a search in PBEsol, and corrected for its size", "program": "VASP 6.6.1, with our DFT code for the band gap and the permittivities, and pydefect 0.10.1 for the correction", "known_error": "This sort of defect wasn't checked systematically, but donors' levels deeper than 0.1 eV were 0.4 eV from measured ones on average, and anion vacancies' 0.2 eV."}, "notes": ["At a charge of 0 or above, the vacancy's holes can bond the anions around it in many ways. So further starting structures brought those anions together, or moved one towards the empty site. The most promising new structures, if any, were also relaxed in r²SCAN, and count where it finds them clearly lower. A still lower one isn't ruled out.", "The remaining notes are on the crystal's structure and ground state.", "The gap in r²SCAN is typically 20 to 30% too narrow, by our tests."], "caution": "Some of these results are doubtful; see the notes after them.", "values": {"host_band_gap_eV": 2.03, "stable_charges": [2, -1, -2], "further_charges_may_be_stable": true, "transition_levels": [{"charges": "+2/-1", "above_valence_band_eV": null, "below_conduction_band_eV": null}, {"charges": "-1/-2", "above_valence_band_eV": 0.73, "below_conduction_band_eV": 1.3}]}, "structure": {"cell": {"a": 5.512, "c": 10.9}, "sites": [["Zn", "2a", 0, 0, 0], ["Zn", "2c", 0, 0.5, 0.25], ["Sn", "2b", 0, 0, 0.5], ["Si", "2d", 0, 0.5, 0.75], ["P", "8g", 0.2284, 0.2482, 0.8667]], "relaxed_in": "r²SCAN", "starting_structure": "a calculated one from the Open Quantum Materials Database"}, "ground_state": {"method": "r²SCAN", "program": "our DFT code", "energy_above_hull_meV_per_atom": 9, "magnetic_order": "none"}, "notes_on_the_results": {"notes": ["Charges from +2 to −2 were calculated, in a supercell of 48 atoms whose images lie 10.3 Å apart. There, at one mean-value k-point, away from Γ, VASP relaxed 25 defect structures with PBEsol, and then, with r²SCAN, the best at each charge that the defect held. A relaxation stops, often at its first step in the second functional, once it is predicted to gain under 4 meV more in the first or 8 meV in the second, and that gain is counted. One that runs out of steps may have up to 50 meV left. The size correction (after Kumagai and Oba) uses a static permittivity of 12.1. Of two sites it is on the one that is lowest at a charge of −2, by 0.04 eV in PBEsol. Its other charges were started only there, and on another site its levels may differ.", "VASP then ran DD-RSH-CAM on five of the defect's structures and on the perfect cell, with the atoms held. Those are the states that were stable in r²SCAN or might become so, and the hybrid hasn't tested any other charge. The valence-band top is the perfect cell's highest level, moved by r²SCAN's step from its k-point to the true top, and the gap of 2.0 eV is DD-RSH-CAM's by our DFT code. These values leave out spin–orbit coupling, which narrows the ground state's gap by 0.02 eV. DD-RSH-CAM's share of exact exchange falls from 100% at short range to 10% at long range, which is the inverse of the crystal's electronic permittivity, and is half way between at 0.4 Å.", "A hybrid can put a charge's structures and spins in another order than r²SCAN does, and tends to favour bonds between anions. So any other one that r²SCAN had relaxed was to be repeated too, if by r²SCAN's differences of energy it would come within 0.2 eV of being stable in DD-RSH-CAM, or within 0.8 eV where it has more such bonds than r²SCAN's choice. That added one run, at a charge of 0, but that changes none of the stable states.", "As the Fermi level rises through the gap, the defect's charge goes from +2 to −1, then −2. (−1/−2) lies 0.73 eV above the valence-band top and 1.30 eV below the conduction-band bottom.", "At a charge of −2, its 4 nearest P (at first 2.39 Å away) move about 0.1 Å inwards. At a charge of −1, with one unpaired electron and 31% of the atoms' spin on one P, its 4 nearest P (at first 2.39 Å away) move about 0.1 Å inwards. At a charge of +2, one P atom nearby moves 2.5 Å, into the empty site, and then has 3 P at 2.24 to 2.34 Å.", "At a charge of −1 a carrier has a wide orbital, which in so small a cell gains up to 0.19 eV too much by exchange with itself, so it may be bound that much less.", "At a charge of +2 it has in effect become P on Zn's site beside a vacancy of P. No barrier to that change was calculated, so a plain vacancy may persist, with other levels. Only the nearest neighbours are listed, so longer bonds may be left out.", "The study in r²SCAN has these doubts, which the hybrid hasn't tested. With the Fermi level at the valence-band top, Sn on Zn's site and a distant vacancy of Sn together cost 1.1 eV less, so there this vacancy may turn into such a pair.", "Separate calculations, on this crystal or similar ones, suggest that, at a charge of +2, the vacancy may have a lower structure than this search found. So the values that this is estimated to change most aren't given, and others may be off by some tenths of an eV. The other values and notes are for the structures that were found, which may persist behind a barrier that wasn't calculated."]}, "run_times": {"this_property": ["Our DFT code, r²SCAN DFPT permittivity and Born charges with their ground state (8 atoms, 5×5×5 k-mesh, further k-points of its own for the field's response): 38 s on 4 vCPUs (AMD EPYC 9R45).", "Our DFT code, RPA@r²SCAN dielectric matrix at one q-point with its ground state (8 atoms, 4 k-points, 691 empty bands, 150 eV screening cutoff): 9 s on 16 vCPUs (AMD EPYC).", "Our DFT code, DD-RSH-CAM single point (8 atoms, 5×5×5 k-mesh): 33 s on 16 vCPUs (AMD EPYC).", "Our DFT code, DD-RSH-CAM's screened stand-in single point with band energies (8 atoms, 5×5×5 k-mesh, bands at 6 k-points): 66 s on 16 vCPUs (AMD EPYC).", "Our DFT code, r²SCAN single point (8 atoms, 4×4×4 k-mesh): 6 s on 4 vCPUs (Intel Xeon 6975P-C).", "Our DFT code, HSE06 single point with band energies (8 atoms, 5×5×5 k-mesh, bands at 6 k-points): 51 s on 16 vCPUs (AMD EPYC).", "Our DFT code, r²SCAN single point with band energies (8 atoms, 128 k-points, bands at 4 k-points): 5 s on 4 vCPUs (Intel Xeon 6975P-C).", "Our DFT code, r²SCAN DFPT Γ-point phonons, permittivity and Born charges with their ground state (8 atoms, 5×5×5 k-mesh, further k-points of its own for the field's response): 18 s on 16 vCPUs (AMD EPYC).", "pydefect, finite-size charge corrections, 25 runs: 2 to 4 s each on 4 vCPUs (AMD EPYC), summing to 65 s.", "Its runs, timed or not, include those on the perfect crystal, and the semilocal search for the defect's structures."]}}